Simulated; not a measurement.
{"formula": "Pd8Al2Si", "space_group": "C2/m", "property": "optical response and colour of a metal", "method": {"name": "r²SCAN", "program": "dft", "known_error": "In our tests on 21 metals, its reflectance near 633 nm missed the measured one by 4 percentage points in the median, but by 19 to 28 in copper, TiN and AuAl₂, and in an earlier test by 38 in VN."}, "notes": ["The spectrum is that of independent particles, without local fields or spin–orbit coupling. The free electrons' damping isn't calculated, but taken as 0.1 eV. The transitions between bands are smeared by 0.1 eV, and their lifetimes, which would smooth peaks and dips, are left out.", "A reflectance is a flat surface's at normal incidence, and the colour is that of its mirror reflection in daylight. They and ε are means over polarisations. The film is free-standing and has that mean ε, and the sunlight is AM1.5G. The sphere is far smaller than the wavelength, and a value for a range is a mean over photon energy.", "The lowest plasmon is taken as the first energy at which ε₁ rises through zero with an ε₂ under 2, or under 5 if that zero is sharp. The strongest peak of energy loss can lie far higher. Over 8 eV ε₁ often grazes zero, so the plasmon can be many eV wide, and another zero could have counted. Its energy hasn't been tested against measurement."], "structure": {"cell": {"a": 15.37, "b": 4.028, "c": 5.459, "beta": 105.79}, "sites": [["Pd", "4i", 0.099, 0, 0.4361], ["Pd", "4i", 0.1515, 0, 0.9685], ["Pd", "4i", 0.2851, 0, 0.6937], ["Pd", "4i", 0.4762, 0, 0.2344], ["Al", "4i", 0.3173, 0, 0.2756], ["Si", "2a", 0, 0, 0]], "relaxed_in": "r²SCAN", "starting_structure": "a calculated one from the Alexandria database"}, "values": {"unscreened_plasma_energy_of_free_electrons_eV": 4.19, "least_unscreened_plasma_energy_over_polarisations_eV": 3.78, "polarisation_of_plasmon_and_onset": "in the direction in which the crystal conducts best", "lowest_plasmon_eV": 16.31, "interband_onset_eV": null, "reflectance_percent": {"450 nm": 50, "550 nm": 57, "633 nm": 59, "650 nm": 59}, "permittivity_at_633_nm": {"ε1": -4.9, "ε2": 20}, "interband_ε2": {"0.5 eV": 90, "0.75 eV": 46, "1 eV": 30, "1.25 eV": 26, "1.5 eV": 23, "2 eV": 19, "3 eV": 11, "5 eV": 5.9}, "plasmonic_quality_−ε1/ε2_at_633_nm": 0.25, "colour_CIELAB": {"L*": 80, "a*": -1, "b*": 6, "C*": 6}, "sunlight_absorbed_by_an_opaque_piece_percent": 38, "daylight_through_a_10_nm_film_percent": 26, "width_of_hyperbolic_range_eV": 0.0, "absorption_of_a_small_sphere_in_water_um2_per_um3": {"400 to 700 nm": 19, "700 to 1350 nm": 5.5}, "mean_interband_ε2_from_800_to_2500_nm": 38}, "ground_state": {"method": "r²SCAN", "program": "dft", "energy_above_hull_meV_per_atom": 38, "magnetic_order": "none"}, "notes_on_the_results": {"notes": ["The free electrons' plasma energy is 4.19 eV (4.6 along b, 4.2 at 9° from c and 3.8 nearly perpendicular to the bc plane). The plasmon is given for light polarised in the direction in which the crystal conducts best. That polarisation's ε₁ first rises through zero at 5.51 eV, but with an ε₂ of 5.5 that is too damped to count as a plasmon. The lowest zero that is sharp, or has little loss, is the plasmon at 16.31 eV.", "For light polarised in the direction in which the crystal conducts best, the ε₂ of the transitions between bands is already over 1 at 0.3 eV, the lowest energy that is looked at, so no onset is given. A clear window, in which it stays under 1 just above the plasmon, is looked for only where the plasmon lies under 5 eV.", "At 633 nm, depending on the polarisation, the reflectance runs from 57 to 61%, a contrast of 4 points.", "The absorption of a small sphere of it in water has no strong, clear peak between 0.5 and 5 eV, but rises to 75 μm² per μm³ by 5 eV. The sphere's plasmon needs ε₁ near −3.5 and a small ε₂.", "From 6.34 eV to 7.34 eV, ε₁ is negative for one polarisation and positive for another, and that is the widest of several such stretches. But to count as hyperbolic it has to be larger in size than ε₂ in both, and no such range is 0.05 eV wide. Within that stretch it comes nearest at 6.78 eV, where ε is −0.35 + 3.9i along b and 0.35 + 3.7i nearly perpendicular to the ab plane."]}, "run_times": {"this_property": ["r²SCAN single point with independent-particle optics (11 atoms, 405 k-points, 169 bands, k·p interpolation between the k-points): 72 s on 16 vCPUs (AMD EPYC)."]}}